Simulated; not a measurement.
{"formula": "Fe4O5", "space_group": "Cmc2_1", "property": "relaxed structure and ground state", "method": {"name": "PBE", "program": "dft", "in_general": "The crystal is relaxed with density functional theory in a plane-wave PAW code, using PBE, a GGA functional, with spin. DFT starts from a learned potential's guess (PET-MAD or PET-OMat) where that lies near the starting structure, and from the starting structure too where the guess goes far. A few collinear magnetic orders are tried wherever a moment survives, and the relaxation keeps the starting symmetry unless such an order lowers it. All this is at 0 K, for perfectly ordered crystals, without zero-point energy, spin–orbit coupling, a Hubbard U or long-range dispersion forces.", "caveats": ["The ground state's runs didn't search the filling of the open d or f shell, so a state of lower energy, perhaps with a gap, may have been missed."]}, "structure": {"cell": {"a": 2.822, "b": 9.94, "c": 12.711}, "sites": [["Fe", "4a", 0, 0.0057, 0], ["Fe", "4a", 0, 0.2376, 0.1287], ["Fe", "4a", 0, 0.2521, 0.8713], ["Fe", "4a", 0, 0.4913, 0.2509], ["O", "4a", 0, 0.126, 0.3019], ["O", "4a", 0, 0.1536, 0.7144], ["O", "4a", 0, 0.3475, 0.0021], ["O", "4a", 0, 0.3983, 0.4], ["O", "4a", 0, 0.4169, 0.6137]], "relaxed_in": "PBE", "starting_structure": "a measured one from the Crystallography Open Database", "before_relaxation": {"space_group": "Cmcm", "cell": {"a": 2.896, "b": 9.822, "c": 12.581}, "sites": [["Fe", "4a", 0, 0, 0], ["Fe", "4c", 0, 0.4925, 0.25], ["Fe", "8f", 0, 0.2657, 0.616], ["O", "4c", 0, 0.8236, 0.25], ["O", "8f", 0, 0.0894, 0.1423], ["O", "8f", 0, 0.354, 0.0374]]}}, "values": {"volume_Å3_per_atom": 9.91, "density_g_per_cm3": 5.65, "formation_energy_eV_per_atom": -1.091, "band_gap_eV": 0.0, "magnetic_order": "antiferromagnetic", "net_spin_moment_μB_per_formula_unit": 0.0, "largest_atomic_spin_moment_μB": 3.41}, "measured": ["Measured at an unlisted temperature, in space group Cmcm: a = 2.896 Å, b = 9.822 Å and c = 12.581 Å (Guignard and Crichton, Mineralogical Magazine 78, 361, 2014; COD 9017651). The relaxed volume is 0.4% smaller. The relaxed crystal is less symmetric than the measured one: its cell's shape differs by strains of up to 2.5%, and its atoms are displaced by up to 0.24 Å."], "notes_on_the_results": {"notes": ["Relaxed Fe₄O₅: space group Cmc2_1, 18 atoms in the primitive cell, 9.91 Å³ per atom, 5.65 g/cm³", "The crystal began in space group Cmcm with 18 atoms in the primitive cell, and lost some of that symmetry.", "Neighbours: Fe1 has 7 O (6 at 2.11 to 2.16 and 1 at 2.84 Å) and 3 Fe (2 at 2.82 and 1 at 2.83 Å) [1 more O at 3.15 Å]. Fe2 has 6 O (5 at 1.95 to 2.09 and 1 at 2.47 Å) and 3 Fe (2 at 2.82 and 1 at 2.83 Å) [FeO₆ octahedron, uneven bonds, angles 76 to 110°]. Fe3 and Fe4 have 6 O at 1.91 to 2.22 Å [FeO₆ octahedron, uneven bonds, angles 81 to 102°]. O1 has 6 Fe (4 at 2.05 to 2.06, 1 at 2.47 and 1 at 2.84 Å). O2, O4 and O5 have 5 Fe at 1.97 to 2.22 Å. O3 has 4 Fe (1 at 1.91, 1 at 1.95 and 2 at 2.11 Å).", "Formation energy: −1.091 eV per atom, from ferromagnetic bcc Fe (space group Im-3m) and O₂ molecules.", "Magnetism: antiferromagnetic, with no net moment. Spins are parallel out to 2.83 Å, and opposed in all of the Fe1–Fe3 pairs at 2.95 Å and in all of the Fe2–Fe4 pairs at 2.96 Å. The pairs that O bridges at over 140° are Fe–O–Fe at 4.09 Å (151 to 173°), all opposed. The moments within atomic spheres, whose radii are about 0.4 of each atom's shortest bond and so grow with it, are Fe4 ±3.37, Fe1 ±3.41, Fe3 ±3.33, Fe2 ±3.29, O3 ±0.09, O4 ±0.04, O5 ±0.15 μB.", "This is the lowest state found from 66 collinear starts. On one structure from earlier in the search, far from the final one, rougher runs with fewer k-points give the states these energies in meV per Fe, by the share of Fe–Fe pairs that are opposed: this order (half at 2.89 Å, all at 2.97 Å, all at 3.21 Å, half at 4.04 Å and all at 4.10 Å), −210; half at 2.89 Å, all at 2.97 Å, none at 3.21 Å, half at 4.04 Å and all at 4.10 Å, −195; all at 2.89 Å, all at 2.97 Å, all at 3.21 Å, all at 4.04 Å and all at 4.10 Å, −187; half at 2.89 Å, half at 2.97 Å, half at 3.21 Å, half at 4.04 Å and half at 4.10 Å, −180; parallel, 0. With each relaxed and with the full k-points, this state lies 193 meV per Fe below parallel spins. The list leaves out further states, from −168 up.", "Band gap (PBE): none, so it is a metal. The density of states at the Fermi level, averaged over about 0.1 eV, is 0.35 per eV per atom."]}, "run_times": {"this_calculation": ["PBE single point, 58 runs (18 atoms): from 13 s to 59 s (both of those: 120 k-points, spin-polarised, light settings) on 4 vCPUs, summing to 37 min.", "PBE single point, 20 runs (spin-polarised): from 7 s (36 atoms, 60 k-points, light settings) to 30 s (18 atoms, 540 k-points) on 16 vCPUs, summing to 5.5 min.", "PBE relaxation, 8 runs (spin-polarised): from 14 s (18 atoms, 216 k-points, 7 steps) to 71 s (36 atoms, 112 k-points, 7 steps) on 16 vCPUs, summing to 5.5 min.", "PBE single point with band energies (18 atoms, 480 k-points, bands at 341 k-points, spin-polarised): 62 s on 16 vCPUs (AMD EPYC).", "Together these used 5.7 vCPU-hours."]}}